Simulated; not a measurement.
{"material": "amorphous Si₅₅B₄₅ oxide", "family": "silicate glasses and oxynitrides", "design": {"base": "B", "second": "Si", "second_percent": 55, "third": null, "third_percent": 0, "fourth": null, "fourth_percent": 0, "nitrogen": 0}, "nominal_atomic_percent": {"B": 16.22, "O": 63.96, "Si": 19.82}, "method": "One cell of this glass, which learned potentials quenched from the melt and DFT then relaxed. One cell's values scatter about the glass's. Springs kept the hot anions from pairing. So fast a quench leaves more disorder than a real glass has, and the composition may really crystallise or unmix. VASP then calculated the cells in r²SCAN+rVV10 at one k-point, without spin. A cell counts as relaxed if no force is over 0.15 eV/Å. A learned potential proposes how the ions follow a strain or a field, and directions in which it slides are pinned. That can leave one cell's modulus a fifth too high. The moduli are Voigt's averages, an upper bound. Neighbours are counted within 1.32 times the cation's usual distance to its three nearest anions, and their means are over the cations. The mean bond length averages each kind of bond's median. The formation energy is from the elements' crystals and molecules, whose runs had their own cutoff and k-meshes, with no correction. The electrons' responses are plain r²SCAN's. The spectrum is of independent electrons on a finer mesh, with the empty bands raised by HSE06's shift. Tauc's line is fitted where α is 30,000 to 200,000 per cm, and no gap is given where it ends well below the cells' lowest transitions. The index is at 633 nm, from ε∞ in a finite field, with that spectrum's dispersion.", "check_against_measurements": {"summary": "Against measurements on dense films and bulk glasses of oxides and oxynitrides, this method's mean error, and its root-mean-square error in a change, were: density 1% low and 5% (45 cases); Young's modulus 18% low and 21% (29 cases); index 1% high and 3% (34 cases); dielectric constant κ 3% low and 37% (76 cases); Tauc gap 13% low and 23% (31 cases, and 1 with no value). Over amorphous materials of all sorts, they were 1% high and 2% for 50 bond lengths, and 1% high and 13% for 53 coordination numbers. No formation energy or thermal conductivity was compared.", "properties": {"density": {"bar": "met", "least_change_taken_as_resolved": "12%"}, "Young's modulus": {"bar": "missed, with an error in a change of 21% (23% among films), against a bar of 11% and 64% for predicting no change", "least_change_taken_as_resolved": "26%"}, "refractive index": {"bar": "missed, with an error in a change of 4.1% among films, against a bar of 3.5% and 19% for predicting no change", "least_change_taken_as_resolved": "7%"}, "dielectric constant κ": {"bar": "missed, with an error in a change of 37% (45% among films), against a bar of 15% and 90% for predicting no change", "least_change_taken_as_resolved": "57%"}, "Tauc gap": {"bar": "missed, with an error in a change of 23%, against a bar of 9% and 39% for predicting no change", "least_change_taken_as_resolved": "26%"}, "mean bond length": {"bar": "missed, with an error in a change of 2.7% among films, against a bar of 2% and 22% for predicting no change", "least_change_taken_as_resolved": "4%"}, "mean coordination number": {"bar": "missed, with an error in a change of 13% (15% among films), against a bar of 10% and 69% for predicting no change", "least_change_taken_as_resolved": "17%"}}}, "atoms_in_the_cell": {"B": 16, "O": 64, "Si": 20}, "density_g_per_cm3": 1.989, "youngs_modulus_gpa": 34.359, "mean_coordination": 3.528, "mean_bond_length_angstrom": 1.524, "formation_energy_ev_per_atom": -2.78, "static_dielectric_constant": 3.488, "refractive_index": 1.445, "tauc_gap_ev": 8.311, "bulk_modulus_gpa": 34.306, "shear_modulus_gpa": 12.887, "electronic_dielectric_constant": 2.067, "hse06_gap_between_levels_at_gamma_ev": 7.352, "failures": [], "structure_from_the_learned_potential": {"cubic_cell_side_angstrom": 11.3, "positions_angstrom": {"B": [[5.56, 7.04, 4.049], [6.734, 3.734, 7.913], [10.236, 6.0, 0.84], [9.142, 8.45, 2.782], [5.494, 2.125, 0.075], [7.823, 5.975, 1.106], [10.924, 10.288, 5.528], [7.771, 10.57, 2.748], [1.857, 0.329, 5.659], [11.174, 5.435, 9.978], [2.557, 4.366, 0.016], [0.542, 8.067, 6.405], [8.519, 2.895, 2.959], [6.008, 0.02, 10.174], [4.871, 9.564, 11.281], [4.862, 8.348, 2.078]], "O": [[0.107, 6.825, 6.741], [4.991, 2.782, 10.275], [0.07, 0.575, 10.097], [6.572, 2.496, 7.345], [2.451, 3.143, 10.689], [8.92, 6.308, 0.471], [11.207, 6.088, 11.187], [7.518, 10.949, 4.026], [2.575, 2.201, 2.51], [8.857, 6.474, 6.103], [2.387, 7.738, 9.378], [5.626, 2.793, 1.24], [4.912, 1.342, 3.364], [0.358, 3.509, 3.003], [5.472, 8.764, 0.916], [0.922, 5.521, 9.119], [10.979, 8.938, 5.793], [5.638, 10.016, 10.237], [4.393, 6.362, 4.189], [10.096, 4.653, 9.707], [7.884, 8.94, 5.741], [6.63, 0.532, 9.076], [3.022, 5.471, 10.642], [7.274, 2.508, 3.304], [5.69, 7.995, 3.092], [1.816, 8.418, 6.776], [5.111, 3.944, 3.525], [7.728, 0.178, 1.727], [7.929, 4.143, 8.416], [8.959, 1.288, 10.923], [8.966, 7.517, 3.75], [3.497, 8.423, 2.218], [9.698, 10.878, 5.447], [4.803, 0.527, 7.18], [10.895, 5.4, 4.697], [3.387, 9.89, 8.286], [9.085, 3.949, 3.605], [2.566, 4.516, 3.861], [6.602, 6.799, 4.896], [3.557, 9.94, 0.106], [4.102, 4.356, 5.917], [3.116, 10.955, 2.509], [8.15, 9.304, 2.431], [10.321, 11.166, 1.511], [5.723, 4.643, 7.956], [1.22, 9.625, 1.359], [10.626, 9.376, 10.901], [2.109, 0.43, 6.997], [3.265, 0.978, 9.322], [0.736, 9.631, 8.696], [9.271, 2.263, 2.004], [10.208, 4.458, 7.072], [6.806, 5.632, 1.686], [5.775, 0.796, 11.284], [7.35, 0.11, 6.57], [3.459, 3.26, 8.188], [9.598, 10.878, 8.896], [2.754, 0.88, 4.802], [10.339, 8.531, 2.123], [3.348, 5.825, 7.994], [9.799, 2.292, 8.573], [2.168, 4.504, 1.299], [0.724, 11.029, 5.202], [10.504, 5.63, 2.096]], "Si": [[2.428, 6.131, 9.286], [3.414, 0.167, 7.922], [9.51, 3.881, 8.408], [9.082, 0.881, 1.189], [6.342, 0.906, 7.53], [2.127, 8.903, 8.295], [4.177, 4.532, 7.493], [8.059, 7.46, 5.11], [3.33, 1.014, 3.306], [3.521, 2.543, 9.625], [1.923, 3.663, 2.659], [9.864, 1.065, 9.593], [5.744, 2.637, 2.85], [2.798, 9.727, 1.537], [10.974, 10.329, 9.638], [10.536, 4.614, 3.349], [8.107, 10.518, 5.48], [10.317, 5.783, 6.149], [10.934, 9.699, 1.161], [4.062, 4.802, 4.379]]}}, "structure_relaxed_by_dft": {"cubic_cell_side_angstrom": 11.365, "positions_angstrom": {"B": [[5.635, 7.072, 4.029], [6.693, 3.71, 7.819], [10.232, 5.996, 0.897], [9.217, 8.487, 2.797], [5.486, 2.272, 0.082], [7.804, 5.935, 1.276], [11.097, 10.337, 5.585], [7.924, 10.688, 2.81], [1.974, 0.317, 5.728], [11.1, 5.482, 10.029], [2.419, 4.283, 11.335], [0.593, 8.083, 6.431], [8.564, 2.901, 2.928], [6.137, 0.181, 10.273], [4.941, 9.767, 0.019], [4.934, 8.439, 2.063]], "O": [[0.127, 6.846, 6.759], [4.963, 2.864, 10.316], [0.108, 0.606, 10.095], [6.514, 2.454, 7.291], [2.402, 3.081, 10.659], [8.886, 6.302, 0.637], [11.131, 6.12, 11.245], [7.765, 11.175, 4.072], [2.579, 2.211, 2.583], [8.931, 6.575, 6.128], [2.298, 7.731, 9.476], [5.467, 2.944, 1.259], [4.945, 1.318, 3.294], [0.34, 3.476, 3.152], [5.549, 8.933, 0.926], [0.811, 5.539, 9.194], [11.144, 8.969, 5.77], [5.7, 10.263, 10.351], [4.478, 6.379, 4.174], [9.998, 4.738, 9.719], [8.007, 9.035, 5.648], [6.774, 0.647, 9.156], [2.887, 5.432, 10.735], [7.288, 2.533, 3.15], [5.759, 8.015, 3.051], [1.855, 8.422, 6.864], [5.126, 3.884, 3.703], [7.868, 0.139, 1.711], [7.896, 4.107, 8.323], [9.092, 1.311, 11.0], [9.044, 7.489, 3.708], [3.566, 8.507, 2.203], [9.873, 10.943, 5.58], [4.936, 0.329, 7.299], [10.914, 5.423, 4.728], [3.405, 9.863, 8.44], [9.104, 3.957, 3.603], [2.6, 4.633, 3.695], [6.675, 6.877, 4.893], [3.619, 10.121, 0.162], [3.865, 4.474, 5.926], [3.049, 11.011, 2.59], [8.22, 9.38, 2.605], [10.455, 11.229, 1.514], [5.678, 4.623, 7.835], [1.256, 9.63, 1.335], [10.718, 9.476, 10.938], [2.253, 0.36, 7.064], [3.38, 0.939, 9.384], [0.735, 9.696, 8.72], [9.38, 2.248, 2.036], [10.216, 4.508, 7.102], [6.792, 5.568, 1.847], [5.946, 0.992, 0.005], [7.491, 0.083, 6.651], [3.463, 3.207, 8.176], [9.664, 10.975, 8.946], [2.852, 0.906, 4.87], [10.381, 8.586, 2.074], [3.288, 5.788, 8.124], [9.842, 2.345, 8.638], [1.914, 4.355, 1.215], [0.832, 11.086, 5.286], [10.601, 5.58, 2.113]], "Si": [[2.33, 6.12, 9.38], [3.519, 0.06, 8.026], [9.485, 3.919, 8.415], [9.21, 0.88, 1.195], [6.441, 0.865, 7.583], [2.117, 8.91, 8.387], [4.094, 4.535, 7.497], [8.143, 7.523, 5.085], [3.353, 1.016, 3.343], [3.528, 2.527, 9.633], [1.865, 3.649, 2.659], [9.947, 1.1, 9.636], [5.727, 2.674, 2.843], [2.824, 9.81, 1.561], [11.053, 10.42, 9.663], [10.577, 4.604, 3.399], [8.278, 10.624, 5.522], [10.367, 5.833, 6.181], [11.033, 9.749, 1.141], [4.039, 4.849, 4.377]]}}, "run_times": ["melt and quench on the learned potential PET-MAD-S 1.6, 6 runs (97 to 100 atoms): 2,860 to 4,270 s each on 4 vCPUs (AMD EPYC, Intel Xeon).", "r²SCAN+rVV10 relaxation in VASP, 6 runs (97 to 100 atoms): 281 to 829 s each on 16 vCPUs (AMD EPYC, Intel Xeon).", "r²SCAN response to a field in VASP, 4 runs (97 to 100 atoms): 679 to 1,193 s each on 16 vCPUs (AMD EPYC, Intel Xeon).", "r²SCAN response to a field in VASP (again, by damped steps, as the Born charges had missed their sum rule), 3 runs (100 atoms): 1,005 to 2,899 s each on 16 vCPUs (AMD EPYC, Intel Xeon).", "r²SCAN+rVV10 force constants in VASP, 4 runs (97 to 100 atoms): 400 to 661 s each on 16 vCPUs (AMD EPYC).", "r²SCAN+rVV10 elastic constants in VASP, 6 runs (97 to 100 atoms): 642 to 1,083 s each on 16 vCPUs (AMD EPYC, Intel Xeon).", "HSE06 levels in VASP, 4 runs (97 to 100 atoms): 73 to 115 s each on 16 vCPUs (AMD EPYC, Intel Xeon).", "r²SCAN optical spectrum in VASP, 4 runs (97 to 100 atoms): 381 to 436 s each on 16 vCPUs (AMD EPYC, Intel Xeon)."]}